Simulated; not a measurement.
{"formula": "SrInAlTe4", "space_group": "P4/nbm", "property": "band gap", "method": {"name": "HSE06, without phonons or spin–orbit coupling, but for the values that name the coupling", "program": "dft", "known_error": "In our tests on 150 semiconductors to which it gave 1 to 4 eV, HSE06 missed the measured gap by 0.3 eV on average, and was up to about 1 eV too narrow in ionic ones."}, "notes": ["HSE06's band edges were sought on its k-mesh, at points where the ground state's bands lie at or near their edges, and where its own levels pointed to a narrower gap. So a place that symmetry doesn't fix is usually taken from those bands, and is only rough.", "The change that spin–orbit coupling makes to the gap is from HSE06 made self-consistent with it.", "In our tests on 16 gaps under 4 eV, HSE06 with the coupling was 0.2 eV narrower than measured on average, and it can be 1 eV narrower in an ionic crystal.", "Coordinates of k are in the reciprocal axes of the conventional cell."], "structure": {"origin_choice": 2, "cell": {"a": 8.339, "c": 7.005}, "sites": [["Sr", "2a", 0.25, 0.25, 0], ["In", "2d", 0.75, 0.25, 0.5], ["Al", "2c", 0.75, 0.25, 0], ["Te", "8m", 0.073, 0.927, 0.2329]], "relaxed_in": "r²SCAN+rVV10", "starting_structure": "a calculated one, made by putting other elements into a structure from the Materials Project or the Crystallography Open Database and relaxing it with the learned potential PET-OMat"}, "values": {"band_gap_eV": 1.46, "gap_type": "indirect", "valence_top_at": "near k = (0.25, 0.25, 0)", "conduction_bottom_at": "Z", "least_direct_gap_eV": 1.74, "least_direct_gap_at": "Γ", "band_gap_with_spin_orbit_eV": 1.27, "least_direct_gap_with_spin_orbit_eV": 1.47}, "ground_state": {"method": "r²SCAN+rVV10", "program": "dft", "energy_above_hull_meV_per_atom": 0, "band_gap_eV": 1.12, "band_gap_with_spin_orbit_eV": 0.97, "magnetic_order": "none"}, "run_times": {"this_property": ["HSE06 single point with band energies, 2 runs (14 atoms): 19 s (8 k-points, bands at 2 k-points) and 50 s (36 k-points, bands at 6 k-points) on 16 vCPUs (AMD EPYC).", "HSE06+SOC single point with band energies (14 atoms, 8 k-points, bands at 2 k-points): 78 s on 32 vCPUs (AMD EPYC).", "Together these used 60 vCPU-minutes."]}}